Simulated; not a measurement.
{"formula": "BeAl2O4", "space_group": "Pnma", "property": "relaxed structure and ground state", "method": {"name": "PBE0", "program": "dft", "in_general": "The crystal is relaxed with density functional theory in a plane-wave PAW code, using PBE0, a hybrid functional with a quarter of exact exchange, with spin. DFT starts from a learned potential's guess (PET-MAD or PET-OMat) where that lies near the starting structure, and from the starting structure too where the guess goes far. A few collinear magnetic orders are tried wherever a moment survives, and the relaxation keeps the starting symmetry unless such an order lowers it. All this is at 0 K, for perfectly ordered crystals, without zero-point energy, spin–orbit coupling, a Hubbard U or long-range dispersion forces. Here r²SCAN relaxes each crystal first and searches its magnetic orders. PBE0 then relaxes it again on a coarser k-mesh, and its energy is corrected to the usual mesh by the change that r²SCAN shows between the two. In HSE06, where we tested it, that leaves an error of about 2 meV per atom in an insulator, and up to 20 in a metal. Where both functionals give a crystal no moments and a gap of over 0.15 eV, and r²SCAN shows that the coarser mesh displaces its structure, that is corrected in the same way."}, "structure": {"cell": {"a": 9.39, "b": 5.466, "c": 4.416}, "sites": [["Be", "4c", 0.0925, 0.25, 0.4325], ["Al", "4a", 0, 0, 0], ["Al", "4c", 0.2726, 0.25, 0.9948], ["O", "4c", 0.0903, 0.25, 0.7866], ["O", "4c", 0.4334, 0.25, 0.241], ["O", "8d", 0.1632, 0.0159, 0.2568]], "relaxed_in": "PBE0", "starting_structure": "a measured one from the Crystallography Open Database", "before_relaxation": {"space_group": "Pnma", "cell": {"a": 9.396, "b": 5.471, "c": 4.424}, "sites": [["Be", "4c", 0.0929, 0.25, 0.4333], ["Al", "4a", 0, 0, 0], ["Al", "4c", 0.2731, 0.25, 0.9949], ["O", "4c", 0.0901, 0.25, 0.7874], ["O", "4c", 0.433, 0.25, 0.2422], ["O", "8d", 0.1631, 0.0154, 0.2568]]}}, "values": {"volume_Å3_per_atom": 8.1, "density_g_per_cm3": 3.72, "formation_energy_eV_per_atom": -3.104, "band_gap_eV": 9.13, "least_direct_gap_eV": 9.13, "magnetic_order": "none"}, "measured": ["Measured at 298 K: a = 9.396 Å, b = 5.471 Å and c = 4.424 Å (Hazen and Finger, Physics and Chemistry of Minerals, 1987; COD 9005861). The relaxed volume is 0.3% smaller. In the measured cell, the relaxed fractional coordinates put every atom within 0.01 Å of its measured place."], "notes_on_the_results": {"notes": ["Relaxed BeAl₂O₄: space group Pnma, 28 atoms in the primitive cell, 8.10 Å³ per atom, 3.72 g/cm³", "Neighbours: Be has 4 O (1 at 1.56, 2 at 1.64 and 1 at 1.68 Å) [BeO₄ tetrahedron, angles 98 to 119°]. Al1 has 6 O (2 at 1.86, 2 at 1.89 and 2 at 1.91 Å) [AlO₆ octahedron, angles 83 to 97°]. Al2 has 6 O at 1.86 to 2.01 Å [AlO₆ octahedron, angles 79 to 100°]. O1 has 1 Be at 1.56 Å and 3 Al (2 at 1.86 and 1 at 1.94 Å). O2 has 1 Be at 1.68 Å and 3 Al (1 at 1.86 and 2 at 1.89 Å). O3 has 1 Be at 1.64 Å and 3 Al (1 at 1.89, 1 at 1.91 and 1 at 2.01 Å). The shortest Be–Al distance is 2.50 Å, Al–Al 2.73 Å and Be–Be 3.29 Å.", "Formation energy: −3.104 eV per atom, from hcp Be (space group P6_3/mmc), fcc Al (space group Fm-3m) and O₂ molecules.", "Magnetism: no moments.", "r²SCAN had relaxed the crystal to 8.13 Å³ per atom.", "Band gap (PBE0): 9.13 eV, direct, at Γ. On this structure r²SCAN's gap is 7.40 eV, and direct."]}, "run_times": {"this_calculation": ["r²SCAN single point, 2 runs (28 atoms): 5 s (18 k-points) and 46 s (48 k-points, spin-polarised) on 4 vCPUs (Intel Xeon).", "r²SCAN single point, 2 runs (28 atoms, 180 k-points): 4 to 14 s each on 16 vCPUs (Intel Xeon).", "r²SCAN relaxation (28 atoms, 48 k-points, 4 steps): 27 s on 16 vCPUs (Intel Xeon).", "PBE0 relaxation (28 atoms, 18 k-points, 4 steps): 2.5 min on 16 vCPUs (Intel Xeon).", "r²SCAN single point with band energies (28 atoms, 48 k-points, bands at 86 k-points): 7 s on 16 vCPUs (Intel Xeon).", "r²SCAN single point with band energies (28 atoms, 48 k-points, bands at 4 k-points): 8 s on 4 vCPUs (Intel Xeon).", "PBE0 single point (28 atoms, 30 k-points): 28 s on 16 vCPUs (Intel Xeon).", "Together these used 66 vCPU-minutes."]}}